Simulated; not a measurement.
{"formula": "SmAuAl", "space_group": "Pnma", "property": "surface energy and work function", "of": {"face": "(0 0 1)", "termination": "Sm, with Au at 0.80 Å beneath it as cut"}, "method": {"name": "r²SCAN on a slab", "program": "our DFT code", "known_error": "In our r²SCAN tests, work functions were 0.2 eV too low on average and up to 0.7 (37 faces of 16 crystals), and five elements' mean surface energies within 21% of measurement; compounds' are untested."}, "notes": ["The surface stress is rough: in our test on one face of a metal, it went from 0.8 to 1.9 N/m with the mesh and the thickness.", "The cut breaks 18.0 Sm–Al (3.15 to 3.21 Å), 18.0 Sm–Au (3.15 to 3.47 Å), 6.0 Au–Al (2.70 Å) and 6.0 Sm–Sm (3.78 Å) bonds per nm², for the two new faces together.", "The slab is bare and stoichiometric. A learned potential (PET-OMat) chose its cut and starting positions, from which r²SCAN relaxed it. A reconstruction may have been missed, and no other thickness was tried.", "The values leave out spin–orbit coupling.", "The remaining notes are on the crystal's structure and ground state.", "Sm is calculated as trivalent, with its 4f electrons held in the core, so their moment and levels are left out. Its PAW file is pslibrary's, regenerated with an added f projector that was set by agreement with VASP.", "The ground state's values with spin–orbit coupling are our DFT code's without it, plus the changes that VASP finds in r²SCAN, since our DFT code can't add it with our PAW files that hold 4f electrons in the core."], "caution": "The crystal's structure or ground state is in some doubt; see the notes after the results.", "values": {"surface_energy_J_per_m2": 1.45, "work_function_eV": 3.16, "tensile_surface_stress_averaged_over_directions_N_per_m": 2.6, "outer_atoms_move_out_from_slab_middle_A": {"Sm": -0.12}}, "structure": {"cell": {"a": 7.373, "b": 4.51, "c": 7.782}, "sites": [["Sm", "4c", 0.0082, 0.25, 0.1967], ["Au", "4c", 0.2924, 0.25, 0.9067], ["Al", "4c", 0.1728, 0.25, 0.5793]], "relaxed_in": "r²SCAN", "starting_structure": "a calculated one from the Materials Project", "slab": {"atoms": 24, "thickness_A": 15.6, "surface_cell": {"a": 4.51, "b": 7.37, "gamma": 90.0}}}, "ground_state": {"method": "r²SCAN", "program": "our DFT code", "energy_above_hull_meV_per_atom": 0, "magnetic_order_without_4f_moments": "none"}, "notes_on_the_results": {"notes": ["Another cut of this face gives 1.49 J/m².", "The remaining notes are on the crystal's structure and ground state.", "Learned potentials relaxed some other structures of this formula and put them higher, and DFT didn't calculate them, so one may still be lower."]}, "run_times": {"this_property": ["The learned potential PET-OMat, first guess at the structure, which DFT may not use (12 atoms): 8 s on 4 vCPUs (Intel Xeon).", "The learned potential PET-OMat, screening and relaxations of candidate slabs, 3 runs (at most 112 atoms): from 48 s (1 face) to 4.6 min (14 faces) on 16 vCPUs (AMD EPYC), summing to 6.3 min.", "Our DFT code, r²SCAN relaxation in a fixed cell (24 atoms, 32 k-points, cell with vacuum, 5 steps): 79 s on 4 vCPUs (Intel Xeon 6975P-C).", "Our DFT code, r²SCAN relaxation in a fixed cell, 3 runs (24 atoms, 40 k-points, cell with vacuum): from 24 s (4 steps) to 36 s (6 steps) on 16 vCPUs (AMD EPYC), summing to 93 s.", "Our DFT code, r²SCAN single point, 2 runs: 61 s (12 atoms, 936 k-points) and 1.8 min (24 atoms, 72 k-points, cell with vacuum) on 4 vCPUs.", "Our DFT code, r²SCAN single point, 5 runs: from 16 s (12 atoms, 756 k-points) to 38 s (24 atoms, 96 k-points, cell with vacuum) on 16 vCPUs (AMD EPYC), summing to 2.2 min.", "Together these used 3.0 vCPU-hours.", "These runs were for 4 cuts of its faces together."]}}